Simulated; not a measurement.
{"formula": "PbSO3", "space_group": "Pnma", "property": "band gap", "method": {"name": "HSE06, without phonons or spin–orbit coupling, but for the values that name the coupling", "program": "dft", "known_error": "In our tests on 56 compounds of Tl, Pb or Bi, HSE06 without spin–orbit coupling missed the measured gap by 0.5 eV on average, and was usually too wide."}, "notes": ["HSE06's band edges were sought on its k-mesh, at points where the ground state's bands lie at or near their edges, and where its own levels pointed to a narrower gap. So a place that symmetry doesn't fix is usually taken from those bands, and is only rough.", "The change that spin–orbit coupling makes to the gap is from HSE06 made self-consistent with it.", "In our tests on 16 gaps under 4 eV, HSE06 with the coupling was 0.2 eV narrower than measured on average, and it can be 1 eV narrower in an ionic crystal.", "Coordinates of k are in the reciprocal axes of the conventional cell."], "values": {"band_gap_eV": 4.97, "gap_type": "direct", "valence_top_at": "near k = (0, 0, 0.47)", "conduction_bottom_at": "near k = (0, 0, 0.47)", "least_direct_gap_eV": 4.97, "band_gap_with_spin_orbit_eV": 4.37, "least_direct_gap_with_spin_orbit_eV": 4.37}, "structure": {"cell": {"a": 7.925, "b": 5.499, "c": 6.81}, "sites": [["Pb", "4c", 0.1863, 0.25, 0.1377], ["S", "4c", 0.0342, 0.25, 0.6484], ["O", "4c", 0.1889, 0.25, 0.5155], ["O", "8d", 0.0611, 0.0296, 0.7845]], "relaxed_in": "r²SCAN", "starting_structure": "a calculated one from the Materials Project"}, "ground_state": {"method": "r²SCAN", "program": "dft", "energy_above_hull_meV_per_atom": 98, "band_gap_eV": 4.22, "band_gap_with_spin_orbit_eV": 3.59, "magnetic_order": "none"}, "run_times": {"this_property": ["HSE06 single point with band energies, 2 runs (20 atoms): 16 s (3×3×3 k-mesh, bands at 3 k-points) and 24 s (24 k-points, bands at 8 k-points) on 16 vCPUs (AMD EPYC).", "HSE06+SOC single point with band energies (20 atoms, 3×3×3 k-mesh, bands at 3 k-points): 75 s on 32 vCPUs (AMD EPYC).", "Together these used 51 vCPU-minutes."]}}